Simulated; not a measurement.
{"formula": "GaCrVO6", "space_group": "P4_2nm", "property": "band gap and magnetic moments under pressure", "method": {"name": "r²SCAN+U (U = 1 eV on Cr and 1 eV on V), from cells of slightly less and more volume with the shape and atoms relaxed, at 0 K", "program": "dft", "known_error": "In our tests of r²SCAN on nine mostly stiff crystals without moments, the gap's dE/d ln V was on average 1.0 eV from the measured one and its dE/dP 7 meV per GPa, though a soft crystal's error per GPa can be many times that, and those tests say nothing of a magnet's slopes."}, "notes": ["The remaining notes are on the crystal's structure and ground state.", "r²SCAN+U can choose the wrong magnetic order, or give one to a crystal that really has none."], "caution": "Some of these results are doubtful; see the notes after them.", "values": {"gap_slope_with_pressure_meV_per_GPa": 2.2, "gap_slope_with_log_volume_eV": -0.53, "least_direct_gap_slope_with_log_volume_eV": -0.81, "log_moment_slope_with_log_volume": 1.13, "hydrostatic_bulk_modulus_GPa": 234}, "structure": {"cell": {"a": 4.461, "c": 8.743}, "sites": [["Ga", "2a", 0, 0, 0], ["Cr", "2a", 0, 0, 0.3316], ["V", "2a", 0, 0, 0.6591], ["O", "4c", 0.1924, 0.1924, 0.5081], ["O", "4c", 0.2026, 0.2026, 0.8301], ["O", "4c", 0.2035, 0.2035, 0.1728]], "relaxed_in": "r²SCAN+U (U = 1 eV on Cr and 1 eV on V)", "starting_structure": "a calculated one from the Alexandria database"}, "ground_state": {"method": "r²SCAN+U", "program": "dft", "energy_above_hull_meV_per_atom": 89, "band_gap_eV": 0.32, "magnetic_order": "ferromagnetic"}, "notes_on_the_results": {"notes": ["With 1% less and more volume (steps of 0.01 in ln V), and the shape and atoms relaxed, in the same magnetic order, the pressure changes by +2.40 and −2.28 GPa, which is a bulk modulus of 234 GPa. Each 1% of volume changes a by 0.37% and c by 0.27%.", "The r²SCAN+U gap changes by +4 meV when squeezed and by −7 meV when stretched, so dE/d ln V is −0.53 eV and dE/dP is 2.2 meV per GPa.", "The least direct gap changes by +7 meV when squeezed and by −9 meV when stretched, so its dE/d ln V is −0.81 eV and its dE/dP is 3.5 meV per GPa.", "The integral of the spin density's size, which is 0.30 μB per atom, changes by −1.10% when squeezed and by +1.16% when stretched, so d ln m/d ln V is 1.13. The net moment doesn't change.", "Its elastic constants didn't settle whether the structure is mechanically stable, and these results are for it with its symmetry kept.", "A slope of under 1 eV in the volume is within the method's error, so even its sign is unsure.", "The remaining notes are on the crystal's structure and ground state.", "In our tests on oxides of tetravalent or pentavalent Cr, so narrow a gap in r²SCAN with a U was typically a quarter of HSE06's. So it may be several times too narrow, though the only one that we could set against measurement was too wide."]}, "run_times": {"this_property": ["r²SCAN+U relaxation in a fixed cell, 5 runs (18 atoms, 216 k-points, spin-polarised): from 13 s (1 step) to 39 s (6 steps) on 16 vCPUs (AMD EPYC), summing to 2.1 min.", "r²SCAN+U single point with band energies, 3 runs (18 atoms, 216 k-points, bands at 31 k-points, spin-polarised): 15 to 17 s each on 16 vCPUs (AMD EPYC), summing to 47 s.", "Together these used 46 vCPU-minutes."]}}